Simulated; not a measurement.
{"material": "monolayer MoSe₂ on Pd(111)", "family": "contacts to monolayer semiconductors", "design": {"channel": "MoSe2", "contact": "Pd", "face": null}, "system": "monolayer MoSe₂ on Pd(111)", "channel": "MoSe₂", "contact": "Pd", "contact_structure": "fcc", "contact_face": "(111)", "method": "One unstrained sheet on a slab of the contact, relaxed in r²SCAN+rVV10 by our DFT code, with 0.1 eV of Gaussian smearing, from a structure that the learned potential PET-MAD had chosen and relaxed. The free sheet's HSE06 band edges, with spin–orbit shifts from r²SCAN in VASP, are placed by the electrostatic potential at the sheet's innermost atoms. The values are the cells' weighted mean.", "check_against_measurements": {"summary": "Against published spectra of 18 monolayers on clean conductors (such as those of Bruix et al.), hole barriers were 0.20 eV off (root mean square, and 0.64 at worst), and the change from one channel to another 0.13 eV off, while three monolayer transistors' electron barriers (Xing et al. and Liu et al.) were 0.16 to 0.63 eV under the calculated ones. The change from one contact to another is much less sure: in those spectra it was 0.23 eV off, no better than predicting no change (0.20), and in devices, mostly of thicker flakes that were calculated as one sheet, it was 0.34 eV off against 0.42, a gain that rests on one laboratory's series, with only 5 of 14 large calculated changes measured at half their size or more. One more measured contact gave no result, as its relaxation didn't settle. A later comparison, with one spectrum each of MoSSe, WSSe, PtTe₂, phosphorene, arsenene and PbI₂ (such as that of Sakano et al.), was worse: their hole barriers were 0.38 eV off (0.73 for phosphorene), and a change of channel 0.41 eV, against 0.73 for predicting none. Beyond those, only the dichalcogenides of Mo and W, PtSe₂, InSe and GaSe were compared. The other properties, the metallic compounds and most of the other contacts weren't.", "properties": {"electron barrier": {"bar": "missed, with an error of 0.23 eV in a change of contact in spectra, against 0.20 for predicting no change, though it met the bar in devices and, over all the spectra, for a change of channel", "least_change_taken_as_resolved": "0.45 eV"}, "hole barrier": {"bar": "missed, with an error of 0.23 eV in a change of contact in spectra, against 0.20 for predicting no change, though it met the bar in devices and, over all the spectra, for a change of channel", "least_change_taken_as_resolved": "0.45 eV"}}, "failed": {"a barrier's change between two contacts, against spectra": "an error in a change of 0.23 eV, against a bar of 0.40 and 0.20 for predicting no change, though it beat that against devices"}}, "limits": "This is an ideal, clean and static contact to an undoped sheet, unlike a metal that is evaporated straight onto one. The free sheet's edges are moved rigidly, which leaves out the contact's screening of the gap and the mixing of their states. Barriers read from transistors can be far lower. Only Fe, Co and Ni have spin, and no charge density wave is looked for. The sheet can shift one thin slab's work function by up to about 0.3 eV.", "caution": "Some of these results are doubtful; see the notes after them.", "definitions": "The electron barrier is the sheet's conduction edge less the Fermi level, and the hole barrier the Fermi level less its valence edge. The spacing is between the two facing planes of atoms. The work of separation parts the two without letting either relax.", "free_sheet": {"lattice_A": [3.304, 3.304], "ionisation_energy_eV": 5.622, "electron_affinity_eV": 3.817}, "values": {"electron_barrier_eV": 1.03, "hole_barrier_eV": 0.775, "work_function_of_slab_underside_eV": 5.332, "vacuum_level_change_on_adding_sheet_eV": -0.533, "rigid_work_of_separation_J_per_m2": 1.291, "spacing_between_outer_planes_A": 2.393}, "cells": [{"contact_thickness": "4 planes", "contact_strains": [-0.0005, -0.0005], "area_A2": 85.07, "weight": 0.5, "values": {"electron_barrier_eV": 1.061, "hole_barrier_eV": 0.744, "work_function_of_slab_underside_eV": 5.353, "vacuum_level_change_on_adding_sheet_eV": -0.518, "rigid_work_of_separation_J_per_m2": 1.266, "spacing_between_outer_planes_A": 2.402}, "largest_force_eV_per_A": 0.039, "structure_from_learned_potential": {"cell_A": [[9.911, 0.0, 0.0], [-4.955, 8.583, 0.0], [0.0, 0.0, 26.536]], "symbols": ["Mo", "Se", "Se", "Mo", "Se", "Se", "Mo", "Se", "Se", "Mo", "Se", "Se", "Mo", "Se", "Se", "Mo", "Se", "Se", "Mo", "Se", "Se", "Mo", "Se", "Se", "Mo", "Se", "Se", "Pd", "Pd", "Pd", "Pd", "Pd", "Pd", "Pd", "Pd", "Pd", "Pd", "Pd", "Pd", "Pd", "Pd", "Pd", "Pd", "Pd", "Pd", "Pd", "Pd", "Pd", "Pd", "Pd", "Pd", "Pd", "Pd", "Pd", "Pd", "Pd", "Pd", "Pd", "Pd", "Pd", "Pd", "Pd", "Pd", "Pd", "Pd", "Pd", "Pd", "Pd", "Pd", "Pd", "Pd", "Pd", "Pd", "Pd", "Pd", "Pd", "Pd", "Pd", "Pd"], "positions_A": [[4.889, 3.35, 17.844], [4.893, 5.258, 19.503], [4.874, 5.265, 16.178], [3.228, 6.214, 17.863], [3.234, 8.129, 19.502], [3.203, 8.105, 16.18], [1.572, 9.07, 17.845], [1.578, 10.973, 19.498], [1.582, 10.973, 16.14], [8.188, 3.337, 17.848], [8.17, 5.246, 19.508], [8.207, 5.232, 16.192], [6.533, 6.209, 17.83], [6.534, 8.112, 19.483], [6.537, 8.114, 16.123], [4.887, 9.066, 17.828], [4.884, 10.96, 19.506], [4.903, 10.98, 16.188], [11.499, 3.346, 17.867], [11.492, 5.254, 19.536], [11.488, 5.255, 16.241], [9.833, 6.201, 17.869], [9.829, 8.121, 19.507], [9.829, 8.097, 16.185], [8.183, 9.065, 17.831], [8.2, 10.965, 19.505], [8.192, 11.004, 16.185], [0.004, -0.019, 13.8], [2.645, 0.665, 13.801], [0.719, 2.638, 13.799], [-1.151, 4.66, 13.8], [-3.033, 6.625, 13.799], [5.343, 1.323, 13.803], [3.409, 3.272, 13.802], [1.531, 5.279, 13.8], [-0.358, 7.301, 13.798], [7.995, 1.986, 13.805], [6.102, 3.959, 13.805], [4.223, 5.906, 13.8], [2.325, 7.912, 13.8], [3.812, 7.483, 11.529], [-3.431, 8.143, 11.529], [-0.381, 1.541, 11.529], [7.624, 3.521, 11.529], [5.718, 5.502, 11.529], [4.193, 0.22, 11.529], [2.287, 2.201, 11.529], [0.381, 4.182, 11.529], [-1.525, 6.162, 11.529], [6.862, 0.88, 11.529], [4.956, 2.861, 11.529], [3.05, 4.842, 11.529], [1.144, 6.822, 11.529], [2.668, 6.382, 9.275], [5.337, 7.043, 9.275], [8.386, 0.44, 9.275], [6.48, 2.421, 9.275], [4.574, 4.402, 9.275], [-1.906, 7.703, 9.275], [1.144, 1.1, 9.275], [-0.762, 3.081, 9.275], [-2.668, 5.062, 9.275], [0.762, 8.363, 9.275], [3.812, 1.761, 9.275], [1.906, 3.741, 9.275], [0.0, 5.722, 9.275], [1.525, 5.282, 7.0], [4.193, 5.942, 7.0], [2.287, 7.923, 7.0], [5.337, 1.32, 7.0], [3.431, 3.301, 7.0], [-3.05, 6.602, 7.0], [0.0, 0.0, 7.0], [8.005, 1.981, 7.0], [6.099, 3.962, 7.0], [-0.381, 7.263, 7.0], [2.668, 0.66, 7.0], [0.762, 2.641, 7.0], [-1.144, 4.622, 7.0]]}, "structure_after_dft": {"cell_A": [[9.911, 0.0, 0.0], [-4.955, 8.583, 0.0], [0.0, 0.0, 26.536]], "symbols": ["Mo", "Se", "Se", "Mo", "Se", "Se", "Mo", "Se", "Se", "Mo", "Se", "Se", "Mo", "Se", "Se", "Mo", "Se", "Se", "Mo", "Se", "Se", "Mo", "Se", "Se", "Mo", "Se", "Se", "Pd", "Pd", "Pd", "Pd", "Pd", "Pd", "Pd", "Pd", "Pd", "Pd", "Pd", "Pd", "Pd", "Pd", "Pd", "Pd", "Pd", "Pd", "Pd", "Pd", "Pd", "Pd", "Pd", "Pd", "Pd", "Pd", "Pd", "Pd", "Pd", "Pd", "Pd", "Pd", "Pd", "Pd", "Pd", "Pd", "Pd", "Pd", "Pd", "Pd", "Pd", "Pd", "Pd", "Pd", "Pd", "Pd", "Pd", "Pd", "Pd", "Pd", "Pd", "Pd"], "positions_A": [[4.891, 3.348, 17.866], [4.894, 5.257, 19.52], [4.878, 5.266, 16.191], [3.233, 6.213, 17.878], [3.233, 8.125, 19.521], [3.208, 8.109, 16.193], [1.576, 9.073, 17.865], [1.58, 10.975, 19.522], [1.583, 10.974, 16.156], [8.187, 3.339, 17.868], [8.178, 5.248, 19.523], [8.207, 5.233, 16.202], [6.536, 6.211, 17.855], [6.536, 8.114, 19.511], [6.538, 8.115, 16.155], [4.888, 9.066, 17.856], [4.883, 10.965, 19.523], [4.904, 10.978, 16.201], [11.498, 3.345, 17.881], [11.494, 5.255, 19.539], [11.49, 5.256, 16.237], [9.837, 6.205, 17.882], [9.833, 8.123, 19.523], [9.829, 8.1, 16.198], [8.185, 9.067, 17.857], [8.199, 10.971, 19.523], [8.195, 11.002, 16.196], [0.007, -0.017, 13.772], [2.647, 0.661, 13.778], [0.723, 2.635, 13.796], [-1.159, 4.654, 13.796], [-3.04, 6.625, 13.774], [5.343, 1.328, 13.788], [3.415, 3.272, 13.796], [1.528, 5.28, 13.796], [-0.364, 7.299, 13.796], [7.993, 1.982, 13.792], [6.103, 3.958, 13.791], [4.219, 5.912, 13.795], [2.322, 7.92, 13.796], [3.812, 7.483, 11.514], [-3.431, 8.143, 11.514], [-0.381, 1.541, 11.514], [7.624, 3.521, 11.514], [5.718, 5.502, 11.514], [4.193, 0.22, 11.514], [2.287, 2.201, 11.514], [0.381, 4.182, 11.514], [-1.525, 6.162, 11.514], [6.862, 0.88, 11.514], [4.956, 2.861, 11.514], [3.05, 4.842, 11.514], [1.144, 6.822, 11.514], [2.668, 6.382, 9.27], [5.337, 7.043, 9.27], [8.386, 0.44, 9.27], [6.48, 2.421, 9.27], [4.574, 4.402, 9.27], [-1.906, 7.703, 9.27], [1.144, 1.1, 9.27], [-0.762, 3.081, 9.27], [-2.668, 5.062, 9.27], [0.762, 8.363, 9.27], [3.812, 1.761, 9.27], [1.906, 3.741, 9.27], [0.0, 5.722, 9.27], [1.525, 5.282, 7.003], [4.193, 5.942, 7.003], [2.287, 7.923, 7.003], [5.337, 1.32, 7.003], [3.431, 3.301, 7.003], [-3.05, 6.602, 7.003], [0.0, 0.0, 7.003], [8.005, 1.981, 7.003], [6.099, 3.962, 7.003], [-0.381, 7.263, 7.003], [2.668, 0.66, 7.003], [0.762, 2.641, 7.003], [-1.144, 4.622, 7.003]]}}, {"contact_thickness": "5 planes", "contact_strains": [-0.0005, -0.0005], "area_A2": 85.07, "weight": 0.5, "values": {"electron_barrier_eV": 0.999, "hole_barrier_eV": 0.806, "work_function_of_slab_underside_eV": 5.311, "vacuum_level_change_on_adding_sheet_eV": -0.547, "rigid_work_of_separation_J_per_m2": 1.315, "spacing_between_outer_planes_A": 2.383}, "largest_force_eV_per_A": 0.016, "structure_from_learned_potential": {"cell_A": [[9.911, 0.0, 0.0], [-4.955, 8.583, 0.0], [0.0, 0.0, 28.798]], "symbols": ["Mo", "Se", "Se", "Mo", "Se", "Se", "Mo", "Se", "Se", "Mo", "Se", "Se", "Mo", "Se", "Se", "Mo", "Se", "Se", "Mo", "Se", "Se", "Mo", "Se", "Se", "Mo", "Se", "Se", "Pd", "Pd", "Pd", "Pd", "Pd", "Pd", "Pd", "Pd", "Pd", "Pd", "Pd", "Pd", "Pd", "Pd", "Pd", "Pd", "Pd", "Pd", "Pd", "Pd", "Pd", "Pd", "Pd", "Pd", "Pd", "Pd", "Pd", "Pd", "Pd", "Pd", "Pd", "Pd", "Pd", "Pd", "Pd", "Pd", "Pd", "Pd", "Pd", "Pd", "Pd", "Pd", "Pd", "Pd", "Pd", "Pd", "Pd", "Pd", "Pd", "Pd", "Pd", "Pd", "Pd", "Pd", "Pd", "Pd", "Pd", "Pd", "Pd", "Pd", "Pd", "Pd", "Pd", "Pd", "Pd"], "positions_A": [[4.889, 3.35, 20.107], [4.893, 5.258, 21.766], [4.874, 5.265, 18.441], [3.229, 6.214, 20.126], [3.235, 8.128, 21.765], [3.203, 8.104, 18.443], [1.572, 9.069, 20.108], [1.579, 10.973, 21.761], [1.582, 10.972, 18.403], [8.188, 3.337, 20.11], [8.171, 5.246, 21.77], [8.208, 5.231, 18.455], [6.534, 6.209, 20.092], [6.534, 8.112, 21.746], [6.538, 8.113, 18.386], [4.887, 9.065, 20.091], [4.884, 10.96, 21.769], [4.903, 10.979, 18.451], [11.499, 3.345, 20.13], [11.493, 5.254, 21.798], [11.488, 5.254, 18.503], [9.833, 6.201, 20.131], [9.829, 8.12, 21.769], [9.829, 8.097, 18.448], [8.184, 9.065, 20.094], [8.201, 10.965, 21.768], [8.193, 11.004, 18.448], [0.004, -0.019, 16.064], [2.645, 0.665, 16.065], [0.718, 2.638, 16.062], [-1.152, 4.66, 16.064], [-3.033, 6.625, 16.064], [5.343, 1.322, 16.068], [3.409, 3.272, 16.066], [1.531, 5.279, 16.063], [-0.359, 7.3, 16.062], [7.995, 1.986, 16.07], [6.102, 3.958, 16.07], [4.222, 5.906, 16.063], [2.325, 7.912, 16.064], [3.812, 7.483, 13.79], [-3.431, 8.143, 13.79], [-0.381, 1.541, 13.79], [7.624, 3.521, 13.79], [5.718, 5.502, 13.79], [4.193, 0.22, 13.79], [2.287, 2.201, 13.79], [0.381, 4.182, 13.79], [-1.525, 6.162, 13.79], [6.862, 0.88, 13.79], [4.956, 2.861, 13.79], [3.05, 4.842, 13.79], [1.144, 6.822, 13.79], [2.668, 6.382, 11.529], [5.337, 7.043, 11.529], [8.386, 0.44, 11.529], [6.48, 2.421, 11.529], [4.574, 4.402, 11.529], [-1.906, 7.703, 11.529], [1.144, 1.1, 11.529], [-0.762, 3.081, 11.529], [-2.668, 5.062, 11.529], [0.762, 8.363, 11.529], [3.812, 1.761, 11.529], [1.906, 3.741, 11.529], [0.0, 5.722, 11.529], [1.525, 5.282, 9.276], [4.193, 5.942, 9.276], [2.287, 7.923, 9.276], [5.337, 1.32, 9.276], [3.431, 3.301, 9.276], [-3.05, 6.602, 9.276], [0.0, 0.0, 9.276], [8.005, 1.981, 9.276], [6.099, 3.962, 9.276], [-0.381, 7.263, 9.276], [2.668, 0.66, 9.276], [0.762, 2.641, 9.276], [-1.144, 4.622, 9.276], [0.381, 4.182, 7.0], [3.05, 4.842, 7.0], [1.144, 6.822, 7.0], [4.193, 0.22, 7.0], [2.287, 2.201, 7.0], [5.718, 5.502, 7.0], [3.812, 7.483, 7.0], [6.862, 0.88, 7.0], [4.956, 2.861, 7.0], [-1.525, 6.162, 7.0], [-3.431, 8.143, 7.0], [-0.381, 1.541, 7.0], [7.624, 3.521, 7.0]]}, "structure_after_dft": {"cell_A": [[9.911, 0.0, 0.0], [-4.955, 8.583, 0.0], [0.0, 0.0, 28.798]], "symbols": ["Mo", "Se", "Se", "Mo", "Se", "Se", "Mo", "Se", "Se", "Mo", "Se", "Se", "Mo", "Se", "Se", "Mo", "Se", "Se", "Mo", "Se", "Se", "Mo", "Se", "Se", "Mo", "Se", "Se", "Pd", "Pd", "Pd", "Pd", "Pd", "Pd", "Pd", "Pd", "Pd", "Pd", "Pd", "Pd", "Pd", "Pd", "Pd", "Pd", "Pd", "Pd", "Pd", "Pd", "Pd", "Pd", "Pd", "Pd", "Pd", "Pd", "Pd", "Pd", "Pd", "Pd", "Pd", "Pd", "Pd", "Pd", "Pd", "Pd", "Pd", "Pd", "Pd", "Pd", "Pd", "Pd", "Pd", "Pd", "Pd", "Pd", "Pd", "Pd", "Pd", "Pd", "Pd", "Pd", "Pd", "Pd", "Pd", "Pd", "Pd", "Pd", "Pd", "Pd", "Pd", "Pd", "Pd", "Pd", "Pd"], "positions_A": [[4.893, 3.349, 20.108], [4.895, 5.257, 21.762], [4.879, 5.266, 18.432], [3.234, 6.213, 20.121], [3.235, 8.125, 21.762], [3.209, 8.109, 18.435], [1.577, 9.072, 20.108], [1.581, 10.975, 21.763], [1.584, 10.973, 18.395], [8.189, 3.338, 20.11], [8.178, 5.248, 21.765], [8.209, 5.232, 18.446], [6.537, 6.211, 20.097], [6.537, 8.114, 21.752], [6.539, 8.115, 18.391], [4.891, 9.066, 20.097], [4.884, 10.964, 21.765], [4.905, 10.978, 18.443], [11.499, 3.345, 20.125], [11.495, 5.255, 21.782], [11.49, 5.256, 18.483], [9.837, 6.204, 20.126], [9.833, 8.123, 21.764], [9.83, 8.099, 18.44], [8.185, 9.066, 20.099], [8.2, 10.97, 21.764], [8.196, 11.002, 18.439], [0.005, -0.017, 16.043], [2.647, 0.66, 16.047], [0.72, 2.637, 16.053], [-1.16, 4.656, 16.053], [-3.041, 6.625, 16.043], [5.344, 1.326, 16.052], [3.412, 3.27, 16.053], [1.528, 5.279, 16.052], [-0.362, 7.299, 16.053], [7.992, 1.985, 16.055], [6.1, 3.957, 16.055], [4.218, 5.909, 16.053], [2.323, 7.919, 16.053], [3.812, 7.483, 13.777], [-3.431, 8.143, 13.777], [-0.381, 1.541, 13.777], [7.624, 3.521, 13.777], [5.718, 5.502, 13.777], [4.193, 0.22, 13.777], [2.287, 2.201, 13.777], [0.381, 4.182, 13.777], [-1.525, 6.162, 13.777], [6.862, 0.88, 13.777], [4.956, 2.861, 13.777], [3.05, 4.842, 13.777], [1.144, 6.822, 13.777], [2.668, 6.382, 11.531], [5.337, 7.043, 11.531], [8.386, 0.44, 11.531], [6.48, 2.421, 11.531], [4.574, 4.402, 11.531], [-1.906, 7.703, 11.531], [1.144, 1.1, 11.531], [-0.762, 3.081, 11.531], [-2.668, 5.062, 11.531], [0.762, 8.363, 11.531], [3.812, 1.761, 11.531], [1.906, 3.741, 11.531], [0.0, 5.722, 11.531], [1.525, 5.282, 9.287], [4.193, 5.942, 9.287], [2.287, 7.923, 9.287], [5.337, 1.32, 9.287], [3.431, 3.301, 9.287], [-3.05, 6.602, 9.287], [0.0, 0.0, 9.287], [8.005, 1.981, 9.287], [6.099, 3.962, 9.287], [-0.381, 7.263, 9.287], [2.668, 0.66, 9.287], [0.762, 2.641, 9.287], [-1.144, 4.622, 9.287], [0.381, 4.182, 7.025], [3.05, 4.842, 7.025], [1.144, 6.822, 7.025], [4.193, 0.22, 7.025], [2.287, 2.201, 7.025], [5.718, 5.502, 7.025], [3.812, 7.483, 7.025], [6.862, 0.88, 7.025], [4.956, 2.861, 7.025], [-1.525, 6.162, 7.025], [-3.431, 8.143, 7.025], [-0.381, 1.541, 7.025], [7.624, 3.521, 7.025]]}}], "notes_on_the_results": {"notes": ["the sheet is chemically bound, by over 1 J/m², so mixed states may lie in its gap, and the barriers only say where the free sheet's edges would lie"]}, "run_times": ["starting structure from the learned potential PET-MAD, 2 runs (79 to 92 atoms): 32 to 34 s each on 16 vCPUs (AMD EPYC).", "r²SCAN+rVV10 relaxation in our DFT code, 2 runs (79 to 92 atoms): 494 to 538 s each on 16 vCPUs (AMD EPYC, Intel Xeon).", "r²SCAN+rVV10 single point in our DFT code, 2 runs (79 to 92 atoms): 192 to 330 s each on 60 vCPUs (AMD EPYC, Intel Xeon).", "r²SCAN+rVV10 single points on the whole and its two parts in our DFT code, 2 runs (79 to 92 atoms): 320 to 340 s each on 16 vCPUs (AMD EPYC, Intel Xeon)."]}